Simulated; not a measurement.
{"formula": "GdTaO4", "space_group": "C2/c", "property": "barrier to an ion's migration", "of": {"ion": "Gd", "charge": 3, "mechanism": "vacancy", "path": "the easiest"}, "method": {"name": "r²SCAN in a supercell, on paths from nudged elastic bands in the learned potential PET-OMat", "program": "The DFT code, with UPET 0.3.1 and ASE 3.30 for the paths"}, "notes": ["The barrier is the least energy, above the lowest form of one isolated vacancy, at which the hops that were found join into an endless path. The energy to make the vacancy, its binding to other defects, and zero-point motion are left out.", "The potential's own figures and the size corrections come from structures that the learned potential PET-OMat relaxed and DFT didn't. The potential was trained on PBE, and has no notion of charge.", "Each energy has its own size correction, for the strain between the defect and its periodic copies, which the potential finds in a cell of 288 atoms. By a sum over point charges, the charge's interaction with its copies makes the barrier too high by about 2.1 eV divided by the static permittivity, which wasn't calculated.", "The search follows a limited number of forms and hops, and can miss a lower path.", "Fixed settings of the search for hops, unless a run says otherwise: BFGS relaxes the defect's forms to 0.015 eV/Å or for 150 steps, whichever comes first. Each hop is first relaxed halfway along, in up to 5 of the roomiest ways past the atoms in between. Only hops that may bear on a barrier, and a few more, get a band, by one of those ways. Another way gets one only if its middle lies below that band's top, so a lower way can be missed. A band starts with 5 to 9 images between its ends, and has springs of 1 eV/Å² and the improved tangent. FIRE moves it to 0.3 eV/Å or for 25 steps, and then, with its top image climbing and looser limits for the others, to 0.04 eV/Å or for 80 steps. A band that passes a resting place is split there. A top image that hasn't settled is then moved on its own, by BFGS. A hop is given up if its ends relax to other places, if over 0.12 eV/Å is left on its top image, or if an atom jumps over 2.2 Å between images. In a larger cell BFGS relaxes each form and saddle to 0.01 eV/Å or for 110 steps, with a saddle kept from moving along its band. Any band still running 120 minutes into the search is stopped, and so is any relaxation at 180 minutes.", "Fixed settings of DFT's correction of a hop: it takes up to 10 quasi-Newton steps, which start from the potential's force constants and move no atom over 0.2 Å. They end once the next is predicted to change the energy by under 0.02 eV, or 0.06 after the last that is allowed, and that change is added. A saddle whose first forces reach 0.15 eV/Å (rms) is also tested by a step off it, if any step is left.", "The values leave out spin–orbit coupling.", "The remaining notes are on the crystal's structure and ground state.", "In a wide-gap oxide of Ti, V, Nb, Ta, Mo or W, the gap in r²SCAN is typically 0 to 15% below the measured edge of absorption, by our tests.", "r²SCAN can choose the wrong magnetic order, or give one to a crystal that really has none."], "caution": "Some of these results are doubtful; see the notes after them.", "structure": {"cell": {"a": 7.053, "b": 11.089, "c": 5.087, "beta": 130.35}, "sites": [["Gd", "4e", 0, 0.1317, 0.25], ["Ta", "4e", 0, 0.6006, 0.25], ["O", "8f", 0.1547, 0.2916, 0.6608], ["O", "8f", 0.2394, 0.4685, 0.2074]], "relaxed_in": "r²SCAN", "starting_structure": "a calculated one from the Materials Project"}, "values": {"barrier_eV": 3.23, "path_crosses_the_crystal": "along [101]", "hops_calculated_in_DFT": [{"between": "two Gd sites", "length_Å": 3.77, "direction": "along ⟨212⟩", "saddle_above_the_lowest_form_eV": 3.23}, {"between": "two Gd sites", "length_Å": 5.09, "direction": "along c", "saddle_above_the_lowest_form_eV": 3.57}], "neighbours_of_the_moving_ion": {"at_the_limiting_saddle": "4 O at 2.06 to 2.30 Å", "nearest_other_atom_there": "O at 2.88 Å", "nearest_O_there_had_they_not_moved": "1.37 to 2.38 Å", "nearest_O_when_it_is_on_its_lattice_site": "8 at 2.33 to 2.49 Å"}, "size_correction_in_the_barrier_eV": 0.01, "by_the_learned_potential_alone": {"barrier_eV": 2.97, "energies_along_the_limiting_hop_without_size_correction_eV": [0.0, 0.39, 1.34, 2.51, 2.95, 2.47, 1.3, 0.38, 0.0], "limiting_hop_bows_by_Å": 0.6}}, "ground_state": {"method": "r²SCAN", "program": "dft", "energy_above_hull_meV_per_atom": 0, "magnetic_order": "antiferromagnetic"}, "notes_on_the_results": {"notes": ["The supercell has 72 atoms and repeats every 10.2 Å, with the crystal's lattice held. The vacancy is made by removing Gd³⁺, against a uniform background charge, so no polaron goes with it. A real vacancy may take a lower charge than that.", "The supercell's net moment is 7.0 μB with the vacancy at rest, and 7.0 at the saddle, where the moving Gd has 6.7. Each was started from one pattern of spins, and other states of the spins or orbitals, which weren't searched, could shift the barrier. Hops that differ only in the spins of their two sites count as one, so another of them may be lower.", "On the potential's vacancy and saddle, r²SCAN found forces of 0.15 eV/Å (rms). Relaxing them in r²SCAN moved atoms by up to 0.16 Å. That took 1 step for the vacancy and 1 step for the saddle.", "Of 4 candidate hops, the potential has a finished band for 3. With no correction for the cell's size, it has the limiting hop's top at 2.95 eV. The lowest hop that this calculation left to the potential is one of 3.87 Å along ⟨012⟩, with its top at 3.10 eV.", "By the potential alone, on structures that it relaxed and with its size corrections, joining hops into one network in the ac plane takes 0.40 eV more than its own easiest path.", "Joining hops into one network in all three directions takes 3.45 eV without a size correction, by a calculation that rests partly on structures which only the potential relaxed.", "For such a defect a potential can be much farther from DFT than for a simple ion in a salt. To the potential this lattice is squeezed, with a mean pressure of 3.7 GPa, which can shift its own values. PET-OMat takes no spins as input, and learned mostly from parallel ones.", "In the supercell the potential has 2.95 eV for the saddle that limits its own easiest path, and on the same structures, with no atom moved, a second potential, MACE-MPA-0, has 2.95 eV."]}, "run_times": {"this_property": ["The learned potential PET-OMat, relaxations and nudged elastic bands for a vacancy's hops, then single points of the smaller cell in MACE-MPA-0 (71 atoms, at least 3 paths, minima and saddles relaxed again with 287 atoms): 3.8 min on 16 vCPUs (AMD EPYC).", "The learned potential PET-OMat, finite-difference Hessian to precondition DFT's steps, 3 runs (71 atoms): 43 to 53 s each on 4 vCPUs, summing to 2.4 min.", "r²SCAN single point, 8 runs (71 atoms, 1 k-point, spin-polarised, charged cell): 42 to 70 s each on 4 vCPUs (AMD EPYC), summing to 7.5 min.", "Together these used 1.7 vCPU-hours."]}}